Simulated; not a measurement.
{"formula": "VRh2Pt", "space_group": "Amm2", "property": "magnetic ground state among collinear orders", "method": {"name": "r²SCAN", "program": "dft", "known_error": "On metals of V to Ni other than oxides and halides in our tests, it told rightly whether a magnet has a net moment or is an antiferromagnet in 82 of 96, made strong magnets' net moments 14% too large on average, and gave moments to 13 of 22 that have no magnetic order. Its competing phases and elements may have used any of our builds. Put on one zero, their energies agreed within 0.13 meV per atom in nine of ten, but about one magnetic run in fifty ended in another state."}, "notes": ["The values leave out spin–orbit coupling."], "values": {"magnetic_order": "none", "kind_of_order_is_decided_in_this_method": true, "net_moment_μB_per_formula_unit": 0.0}, "structure": {"cell": {"a": 4.309, "b": 5.424, "c": 9.446}, "sites": [["V", "2a", 0, 0, 0], ["V", "2b", 0.5, 0, 0.3408], ["Rh", "2a", 0, 0, 0.5033], ["Rh", "2b", 0.5, 0, 0.8397], ["Rh", "4d", 0, 0.2493, 0.2585], ["Pt", "4e", 0.5, 0.2475, 0.0895]], "relaxed_in": "r²SCAN", "starting_structure": "a calculated one from the Open Quantum Materials Database"}, "ground_state": {"method": "r²SCAN", "program": "dft", "energy_above_hull_meV_per_atom": 3}, "notes_on_the_results": {"notes": ["No lower state came from starting with parallel or opposed spins."]}}